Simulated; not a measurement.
{"formula": "Tl2Cu2SnS4", "space_group": "Ibam", "property": "relaxed structure and ground state", "method": {"name": "PBEsol", "program": "VASP 6.6.1", "in_general": "The crystal is relaxed with density functional theory in VASP, a plane-wave PAW code, using PBEsol, a GGA functional, with spin. DFT starts from a learned potential's guess (PET-MAD or PET-OMat) where that lies near the starting structure, and from the starting structure too where the guess goes far. A few collinear magnetic orders are tried wherever a moment survives, and the relaxation keeps the starting symmetry unless such an order lowers it. All this is at 0 K, for perfectly ordered crystals, without zero-point energy, spin–orbit coupling, a Hubbard U or long-range dispersion forces. VASP gives the energies, forces and stresses, and our own optimiser moves the atoms and the cell, with the stress corrected for the finite cutoff."}, "structure": {"cell": {"a": 5.207, "b": 11.323, "c": 13.379}, "sites": [["Tl", "8j", 0.2402, 0.3784, 0], ["Cu", "8g", 0, 0.2709, 0.25], ["Sn", "4a", 0, 0, 0.25], ["S", "16k", 0.2377, 0.132, 0.1418]], "relaxed_in": "PBEsol", "starting_structure": "a measured one from the Crystallography Open Database", "before_relaxation": {"space_group": "Ibam", "cell": {"a": 5.379, "b": 11.268, "c": 13.413}, "sites": [["Tl", "8j", 0.2345, 0.3784, 0], ["Cu", "8g", 0, 0.2809, 0.25], ["Sn", "4a", 0, 0, 0.25], ["S", "16k", 0.2309, 0.1283, 0.1415]]}}, "values": {"volume_Å3_per_atom": 21.91, "density_g_per_cm3": 6.59, "formation_energy_eV_per_atom": -0.313, "band_gap_eV": 0.0, "magnetic_order": "none"}, "measured": ["Measured at 175 K: a = 5.379 Å, b = 11.268 Å and c = 13.413 Å (McGuire et al., Chemistry of Materials, 2005; COD 4000522). The relaxed volume is 3.0% smaller. In the measured cell, the relaxed fractional coordinates put every atom within 0.12 Å of its measured place."], "notes_on_the_results": {"notes": ["Relaxed Tl₂Cu₂SnS₄: space group Ibam, 18 atoms in the primitive cell, 21.91 Å³ per atom, 6.59 g/cm³", "Neighbours: Tl has 8 S at 3.21 to 3.44 Å and 1 Tl at 3.72 Å [TlS₈ cube]. Cu has 4 S (2 at 2.27 and 2 at 2.47 Å) and 2 Cu at 2.65 Å [CuS₄ tetrahedron, angles 101 to 122°]. Sn has 4 S at 2.42 Å [SnS₄ tetrahedron, angles 104 to 119°]. S has 2 Cu at 2.27 and 2.47 Å, 1 Sn at 2.42 Å and 4 Tl at 3.21 to 3.44 Å. The shortest Cu–Sn distance is 3.07 Å, Tl–Cu 3.77 Å and Tl–Sn 3.86 Å.", "Formation energy: −0.313 eV per atom, from hcp Tl (space group P6_3/mmc), fcc Cu (space group Fm-3m), white Sn (space group I4_1/amd; PBEsol puts this form 30 meV per atom lower than grey Sn) and orthorhombic S₈ (space group Fddd).", "Magnetism: no moments. No lower state came from starting with parallel spins.", "Band gap (PBEsol): none, as the valence and conduction bands overlap, by at least 0.05 eV. The density of states at the Fermi level, averaged over about 0.1 eV, is 0.02 per eV per atom."]}, "run_times": {"this_calculation": ["VASP, PBEsol single point, 3 runs (18 atoms, light settings): from 62 s (72 k-points) to 4.9 min (72 k-points, spin-polarised) on 32 vCPUs, summing to 7.3 min.", "The learned potential PET-OMat, finite-difference Hessian to precondition DFT's relaxation, 3 runs (18 atoms): 10 to 17 s each on 4 vCPUs, summing to 43 s.", "VASP, PBEsol relaxation, 3 runs (18 atoms): from 4.9 min (24 k-points, 5 steps) to 23 min (135 k-points, 5 steps) on 32 vCPUs (AMD EPYC), summing to 34 min.", "VASP, PBEsol single point with band energies (18 atoms, 135 k-points, bands at 282 k-points): 16 min on 32 vCPUs (AMD EPYC).", "Together these used 31 vCPU-hours."]}}